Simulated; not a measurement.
{"step": "Co(tmeda)* → Co(CH3N(CH2)CH2CH2N(CH3)CH3)* + H*", "abbreviations": {"tmeda": "tetramethylethylenediamine, C6H16N2"}, "face": "CoAl(110)", "about": "Part of a network of reactions for the thermal atomic layer deposition of CoAl on itself. The slab was cut from the crystal at rev-vdW-DF2's lattice (a = 2.839 Å), and is 6.2 Å thick, with its lowest 50% of atoms held and Al and Co outermost. It's the face that NiAl and RhAl have lowest in rev-vdW-DF2, and its surface energy is 5% above that of CoAl's own lowest, (210), at the middle of the film's range of chemical potentials. In rev-vdW-DF2's tests of this slab with Cl, CO and an adatom, a finer k-mesh than the energies' moved an energy of adsorption by up to 0.02 eV (0.8%), a wider cell (where the site was the same) by 0.006 eV (0.3%), and more held layers by 0.04 eV (1.9%), where the percentages are of those energies' mean size. The clean slab has no moment in rev-vdW-DF2, but r²SCAN+rVV10 has a magnetic state that is 41 meV an atom lower, which isn't used.", "method": "Plane-wave PAW DFT in our DFT code. rev-vdW-DF2 made the structures and vibrations, from starts that learned potentials proposed, and r²SCAN+rVV10, optB88-vdW and RPBE are single points on those structures. optB88-vdW is close kin to rev-vdW-DF2, so their agreement shows little, and RPBE has no dispersion, so it binds large fragments too weakly. A star marks what is adsorbed. Each fragment is alone in its cell on a clean face, where a film that grows is crowded and rough. Energies are electronic, with no zero-point energy unless they say so. The slab is Al32Co32, with its lowest 32 atoms held, in a cell of 0.91 nm² by 25 Å, with a dipole correction. Its k-mesh is 2×2 shifted for structures and 3×3 shifted for energies, which are extrapolated from a Gaussian smearing of 0.2 eV. Each energy had a search for lower electronic states. rev-vdW-DF2's also tested for a magnet, and the other methods have spin only where it found one. Wavenumbers are with the slab held still, so by the reduced mass the stretch of a bond to one of its atoms is too low, by up to about half where that atom is much the lighter. Reactants and products are each at their lowest found, and apart, from runs that aren't among those timed here. Atoms count as bonded within 1.22 times the sum of their covalent radii plus 0.1 Å, and hollows of different stacking aren't told apart.", "search": "The learned potential PET-MAD began 18 scans and 40 guesses with the bonds half made, and refined the lowest, which it also tried at 24 other places. Another learned potential climbed from 32 copies of the lowest tops. DFT tried 4 of the lowest paths, and a lower one may exist. Moves between sites and conformers are taken to be faster than the step. One calculator jumped between all these structures, which is the likely cause of any warning on its trajectory's energy.", "known_errors": ["Against 15 barriers of small molecules on Ru, Rh, Ir and NiAl, derived from measurements (three are those of functionals that match molecular beams, one of them RPBE), the mean absolute error was 0.41 eV (46% of the mean size) in rev-vdW-DF2, 0.50 (55%) in r²SCAN+rVV10, 0.35 (39%) in optB88-vdW and 0.16 (18%) in RPBE. On average rev-vdW-DF2 put the 7 from the gas 0.56 eV (77%) too low, the 5 splittings on the surface 0.29 eV (31%) too low and the 3 recombinations 0.28 eV (22%) too high. In rev-vdW-DF2, 29 differences between them of over 0.2 eV (0.87 on average) were 58% off, and 86% had the right sign. So rev-vdW-DF2 missed our pass mark (0.2 eV and 25%, with differences under 50% off and 85% right in sign). RPBE met it. Trends between faces are barely tested. No measured case had a halogen, a precursor or a large ligand, or was on Mo or a silicide.", "In all 26 whole reactions that were checked against tabulated enthalpies (of metal halides, carbonyls and RuO₄), all four methods put the way from the gaseous precursor to the film too far uphill, by a mean 1.6 to 1.9 eV a molecule (47% to 57% of the mean size). Their spread doesn't show this error, and how it's shared among the steps is unknown.", "A random 162 steps were searched again on PET-MAD alone, about three times as hard and from another seed. In rev-vdW-DF2 its top was over 0.1 eV lower (about 14% of a typical barrier) in 24, and that much higher in 11. Only 10 of the lower ones were converged saddles that lead to the products, and those were at most 0.5 eV lower.", "As a test of the program alone, VASP made r²SCAN+rVV10 single points on the same structures for 1099 steps of smaller fragments without spin. Its barriers differed from our DFT code's by a mean 0.004 eV (0.6% of their mean size), and by at most 0.03."], "outcome": "The top is a saddle that was converged on DFT's forces, with a negative curvature along its mode. DFT relaxations from its two sides gave the structures before and after it. Those could stop at 0.05 eV/Å, so either may be a shelf and no true minimum.", "top_above_the_reactants_eV": {"rev-vdW-DF2": 0.91, "r²SCAN+rVV10": 0.87, "optB88-vdW": 1.02, "RPBE": 1.17, "range": "0.30 eV, 30% of their mean size (0.15 eV without RPBE)"}, "reaction_energy_eV": {"rev-vdW-DF2": -0.01, "optB88-vdW": 0.17, "RPBE": 0.4, "signs": "differ"}, "rates": {"about": "By transition-state theory, at kT/h over the highest in free energy of the top and the two sides, with no tunnelling, diffusion or count of equivalent paths. Where two fragments meet, a constant is per site, and is to be multiplied by both coverages. The adsorbate's atoms vibrate harmonically on a rigid slab, with imaginary modes and those under 50 cm⁻¹ raised to that, which understates the entropy of what is loosely bound.", "°C": [200, 300, 400], "forward": {"rev-vdW-DF2_zero_point_change_to_the_top_eV": -0.18, "rev-vdW-DF2_prefactor_over_the_top_at_300_°C_per_s": "2.2e+12", "log10_rate_constant_per_s": {"rev-vdW-DF2": [4.5, 5.9, 6.9], "r²SCAN+rVV10": [4.9, 6.2, 7.2], "optB88-vdW": [3.3, 4.9, 6.1], "RPBE": [1.7, 3.6, 5.0], "range": [3.2, 2.6, 2.2], "range_without_RPBE": [1.6, 1.3, 1.1]}}, "backward": {"rev-vdW-DF2_zero_point_change_to_the_top_eV": 0.04, "rev-vdW-DF2_prefactor_over_the_top_at_300_°C_per_s": "1.3e+13", "log10_rate_constant_per_s": {"rev-vdW-DF2": [2.9, 4.7, 6.0], "r²SCAN+rVV10": [1.1, 3.2, 4.7], "optB88-vdW": [3.5, 5.3, 6.4], "RPBE": [4.5, 6.1, 7.1], "range": [3.4, 2.9, 2.4], "range_without_RPBE": [2.4, 2.1, 1.7]}}}, "in_rev-vdW-DF2": {"apart": {"Co(tmeda)*": "Co to 2 Al and 2 Co", "Co(CH3N(CH2)CH2CH2N(CH3)CH3)*": "Co to 2 Al and 2 Co; C to 1 Al and 2 Co; H to 1 Co", "H*": "H to 2 Co"}, "along_the_path": {"before": {"eV_against_the_top_on_the_structures_mesh": -0.93, "parting_C2–H3_Å": 1.1, "bonded": "Co to 2 Al and 2 Co"}, "top": {"eV_against_the_top_on_the_structures_mesh": 0.0, "parting_C2–H3_Å": 1.49, "bonded": "Co to 2 Al and 2 Co; C to 1 Co; H to 1 Co"}, "after": {"eV_against_the_top_on_the_structures_mesh": -0.66, "parting_C2–H3_Å": 2.49, "bonded": "Co to 2 Al and 2 Co; C to 1 Co; H to 1 Al and 2 Co"}}, "at_the_top": {"bonds_to_the_slab_Å": {"Co1–Co(s)": [2.26, 2.33], "Co1–Al(s)": [2.43, 2.89], "C2–Co(s)": [2.24], "H3–Co(s)": [1.56]}, "own_bonds_Å": {"C2–N6": 1.49, "N6–C7": 1.48, "N6–C11": 1.48, "C11–C14": 1.52, "Co1–N17": 2.12, "C14–N17": 1.48, "N17–C18": 1.48, "N17–C22": 1.48}, "bader_charge_e": -0.22, "bader_charges_e": {"Co1": 0.01, "C2": 0.11, "N6": -0.94, "C7": 0.28, "C11": 0.31, "C14": 0.31, "N17": -0.96, "C18": 0.3, "C22": 0.28}, "work_function_eV": {"clean": 5.0, "with_it": 2.8}, "d_band_centre_of_the_bonded_atoms_when_clean_eV": -0.72, "moment_of_the_cell_μB": 3.92, "largest_move_of_a_slab_atom_Å": 0.2, "wavenumbers_cm-1": "996i 59 67 75 113 116 125 139 154 194 203 226 258 266 274 287 306 395 405 419 441 466 482 564 591 743 766 793 904 927 950 995 1005 1045 1047 1080 1098 1108 1133 1160 1186 1214 1223 1259 1265 1329 1360 1390 1392 1406 1414 1421 1424 1426 1433 1439 1444 1449 1457 1743 2851 2861 2871 2879 2896 2900 2915 2966 2986 2989 2997 3010 3022 3025 3030", "structure_Å": "Co1 0.00 0.00 1.62; C2 -3.20 0.96 2.19; H3 -2.94 1.92 1.08; H4 -3.84 1.65 2.78; H5 -3.64 -0.04 2.23; N6 -1.83 0.92 2.77; C7 -1.43 2.29 3.16; H8 -0.37 2.34 3.42; H9 -2.05 2.65 4.02; H10 -1.58 2.97 2.31; C11 -1.84 0.01 3.94; H12 -2.52 0.39 4.73; H13 -2.22 -0.96 3.60; C14 -0.44 -0.15 4.53; H15 -0.05 0.83 4.85; H16 -0.49 -0.79 5.44; N17 0.50 -0.73 3.54; C18 1.89 -0.37 3.89; H19 2.57 -0.83 3.16; H20 2.15 -0.72 4.90; H21 2.02 0.72 3.83; C22 0.37 -2.20 3.53; H23 -0.63 -2.50 3.21; H24 1.09 -2.62 2.81; H25 0.58 -2.61 4.54; Al(s) -1.24 1.05 -0.18; Al(s) 2.02 -1.31 0.03; Co(s) 1.20 1.01 -0.11; Co(s) -0.45 -1.30 -0.17; Co(s) -3.67 1.06 -0.01"}}, "doubts": ["Some of these results are doubtful; see the notes after them."], "notes_on_the_results": {"doubts": ["Co(tmeda)* has a moment, but r²SCAN+rVV10 would make the whole slab a magnet. So that method ran without spin, and its energy includes rev-vdW-DF2's change with spin, of -0.63 eV.", "Co(tmeda)* has a moment in RPBE that differs from rev-vdW-DF2's by over 2 μB, so that energy may include the slab's own magnetism.", "Co(CH3N(CH2)CH2CH2N(CH3)CH3)* has a moment, but r²SCAN+rVV10 would make the whole slab a magnet. So that method ran without spin, and its energy includes rev-vdW-DF2's change with spin, of -0.53 eV.", "The top has a moment, but r²SCAN+rVV10 would make the whole slab a magnet. So that method ran without spin, and its energy includes rev-vdW-DF2's change with spin, of -0.63 eV.", "The top had the program's warning on its electronic state: unconfirmed state."]}, "run_times": ["a search for a fragment's poses with the learned potential PET-MAD (89 atoms): 579 s on 16 vCPUs (Intel Xeon).", "a search for a step's saddles with the learned potential PET-MAD (89 atoms): 727 s on 16 vCPUs (AMD EPYC).", "rev-vdW-DF2 search for a saddle and its ends in our DFT code, with the learned potential PET-MAD choosing the steps, 2 runs (89 atoms): 1,315 to 2,205 s each on 16 vCPUs (AMD EPYC, Intel Xeon).", "rev-vdW-DF2 relaxation of a slab in our DFT code (64 atoms): 17 s on 16 vCPUs (AMD EPYC).", "rev-vdW-DF2 single point on a slab in our DFT code, with a search for lower electronic states, 4 runs (64 to 89 atoms): 11 to 607 s each on 16 vCPUs (AMD EPYC, Intel Xeon).", "r²SCAN+rVV10 single point on a slab in our DFT code, with a search for lower electronic states, 2 runs (64 to 89 atoms): 66 to 333 s each on 16 vCPUs (AMD EPYC, Intel Xeon).", "optB88-vdW single point on a slab in our DFT code, with a search for lower electronic states, 2 runs (64 to 89 atoms): 23 to 612 s each on 16 vCPUs (AMD EPYC).", "RPBE single point on a slab in our DFT code, with a search for lower electronic states, 2 runs (64 to 89 atoms): 18 to 329 s each on 16 vCPUs (AMD EPYC).", "searches for saddles and their ends with a learned potential, and not DFT (89 atoms): 23 s on one shared H100.", "rev-vdW-DF2 force constants of an adsorbate by finite differences in our DFT code, 5 runs (89 atoms): 519 to 1,774 s each on 16 vCPUs (AMD EPYC, Intel Xeon)."]}